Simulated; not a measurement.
{"material": "amorphous SiO₂/largely crystalline HfO₂ with an oxide layer of 75% Tb and 25% Ca", "family": "dipole layers between amorphous silica and largely crystalline hafnia", "design": {"dopant": "Tb", "codopant": "Ca", "share": 25}, "added_cations_1e14_per_cm2": {"Ca": 1.81, "Tb": 5.44}, "method": "Learned potentials made this structure. NEP89 quenched the two films, and PET-MAD relaxed them, and then, with every mass set to 25 u, melted the middle of the stack at 5000 K, held it at 3200 K for 4.5 ps, cooled it to 1400 K in 9 ps and then to 100 K, and relaxed it. r²SCAN in our DFT code at 500 eV (PAW, Γ point, dipole correction) then relaxed it for up to 12 steps, towards 0.12 eV/Å. Atoms tagged 0 stayed where the potentials put them, and those tagged 2 moved as one body. The undoped stacks' and crystalline oxides' values were calculated beforehand in our DFT code, with the same PAW files. A threshold shift is the vacuum step of a blank, which is the same stack with a layer of HfO₂, less this stack's. The learned potential is poor for open 4f shells, so it melted Y in place of Tb, and only the DFT relaxation tells the two apart. There Tb is trivalent, with its 4f electrons held in the core, so their levels are left out of the gap.", "check_against_measurements": "This method missed its check: for six elements, differences between mean shifts were 0.32 V off, where 0.25 was allowed and predicting no change gives 0.44. That supports a large change's direction, and not its size. The other quantities are unchecked. No measured shift was compared for Ca. No measured shift was compared for Tb.", "limits": "There is no silicon channel, gate metal or fixed charge, and the layer was put at the interface by hand. The potentials have no explicit long-range electrostatics. PET-MAD's energies favour large dipoles more than r²SCAN's do, so it probably exaggerates differences between layers. The slab's free faces can set its gap. The melt's height is fixed by an assumed volume for each oxide, which the added thickness mostly repeats.", "note": "This is one small glass. Its step scatters from glass to glass by 0.6 to 1.2 V, depending on the layer, so only the mean of many is a prediction. A state's shares are as our DFT code divides it among the atoms, and another division would give other shares.", "caution": "Some of these results are doubtful; see the notes after them.", "zero_of_the_shifts": "The blank only adds HfO₂ to HfO₂, which should shift nothing, yet its vacuum step lies 0.26 ± 0.05 V from that of the stack with no layer, for an unknown cause. So the zero of these shifts is unsure by about that much, and those from the blank were mostly more negative than the measured ones.", "threshold_shift_of_all_cells_V": {"mean": -0.544, "standard_error": 0.074, "cells": 127, "mean_from_the_stack_with_no_layer": -0.282}, "r2SCAN": {"vacuum_step_hafnia_less_silica_eV": -0.946, "slab_gap_eV": 3.89, "highest_filled_state_shares": {"Si": 0.0, "O": 0.95, "Hf": 0.05, "Tb": 0.0, "Ca": 0.0}, "lowest_empty_state_shares": {"Si": 0.0, "O": 0.42, "Hf": 0.14, "Tb": 0.27, "Ca": 0.16}, "threshold_shift_V": -0.66, "largest_force_left_eV_per_angstrom": 0.949, "dopants": {"Ca": {"effective_coordination_number": 4.92, "oxygen_bond_angstrom": 2.306, "share_of_its_oxygens_on_Si": 0.1, "share_of_its_oxygens_on_Hf": 0.9}, "Tb": {"effective_coordination_number": 5.19, "oxygen_bond_angstrom": 2.272, "share_of_its_oxygens_on_Si": 0.48, "share_of_its_oxygens_on_Hf": 0.56}}, "Si_O_Si_bridges": 41, "oxygens_on_one_Si": 14, "O_O_bonds": 0}, "structure_from_the_learned_potentials": {"cell_angstrom": [10.5, 10.5, 29.0], "elements": "Si Si O O Si O O Si O Si Si Si O O O O Si Si O O O O Si O O O O O Si O Si O O O O O Si O Si O Si O O O O O O O O O Si O Si Si Si Si O Si O O O O O Si Si O O O O O O Si O Hf O Hf O O O O O O O O O Hf O Hf Hf O O O O O O Hf Hf O Hf Hf O O O O O O Hf Hf O Hf Hf Hf O O Hf O Hf O O Hf O Hf O O Hf Hf O Hf O O O O O O Hf O O O O Hf O Hf O O Tb O O O Tb O Tb O O O O Tb O O Ca Tb Ca Tb O", "tags": "0110000100011010001011010101101001010110101110000001011100011110110101012221211111212112122112121111211222211121222122222222121122211122112211111111111111111111111", "positions_angstrom": [[4.136, 7.156, 6.26], [7.603, 9.726, 12.155], [8.903, 10.054, 13.08], [8.192, 3.64, 8.578], [0.783, 10.255, 5.912], [3.46, 0.611, 8.944], [5.888, 6.121, 8.478], [4.104, 6.312, 11.606], [10.328, 5.417, 7.856], [1.398, 2.364, 6.405], [1.23, 7.497, 5.831], [2.948, 8.839, 17.753], [8.021, 8.34, 11.284], [1.045, 3.868, 5.981], [4.348, 4.829, 10.989], [9.166, 0.664, 8.777], [3.33, 0.616, 7.336], [4.938, 7.411, 8.875], [4.523, 9.232, 17.877], [4.761, 0.127, 6.797], [7.892, 3.228, 11.305], [9.724, 1.908, 18.178], [5.347, 4.935, 7.456], [3.19, 0.552, 11.617], [4.253, 4.158, 8.365], [3.643, 8.828, 14.166], [7.31, 9.97, 7.013], [1.209, 6.231, 9.835], [9.075, 7.196, 10.797], [4.71, 5.647, 6.14], [8.723, 3.966, 10.051], [0.608, 2.029, 7.786], [0.932, 1.259, 5.276], [1.054, 0.901, 10.092], [3.703, 7.352, 7.818], [5.05, 6.577, 12.902], [5.804, 9.42, 7.081], [5.63, 2.629, 10.112], [10.119, 0.164, 13.978], [8.168, 1.87, 6.631], [10.431, 1.643, 9.203], [9.794, 10.191, 6.508], [1.824, 9.226, 18.872], [7.198, 0.63, 11.329], [2.532, 6.544, 12.056], [0.265, 6.257, 5.387], [1.03, 7.616, 7.46], [5.348, 8.243, 6.013], [2.071, 10.156, 6.93], [5.714, 8.797, 8.585], [7.937, 3.423, 7.004], [10.052, 3.002, 10.063], [8.584, 0.428, 7.255], [2.669, 1.172, 10.255], [4.303, 3.608, 9.915], [1.076, 6.048, 11.467], [6.418, 3.913, 6.828], [10.377, 4.962, 6.294], [2.784, 7.264, 5.403], [4.469, 7.359, 10.412], [0.624, 4.644, 12.061], [8.698, 5.542, 10.55], [5.766, 2.534, 12.67], [0.256, 6.779, 8.625], [6.586, 2.158, 11.353], [4.782, 5.231, 17.96], [2.973, 2.084, 6.707], [9.549, 7.622, 9.291], [0.846, 8.879, 5.06], [10.462, 1.673, 13.589], [8.918, 4.305, 6.05], [5.684, 2.602, 14.316], [3.562, 0.268, 23.875], [10.182, 7.265, 22.412], [6.048, 2.016, 22.112], [5.564, 7.215, 18.267], [6.046, 5.515, 22.119], [1.798, 4.428, 17.11], [4.605, 1.479, 14.717], [5.198, 4.064, 14.868], [9.963, 3.642, 20.216], [0.994, 9.81, 13.817], [0.797, 9.014, 22.12], [2.207, 9.489, 16.422], [0.795, 5.516, 22.125], [5.426, 8.011, 14.224], [1.809, 5.775, 14.873], [2.269, 2.016, 23.504], [5.853, 0.343, 18.521], [8.811, 3.764, 23.88], [8.772, 2.021, 21.916], [7.381, 4.029, 16.973], [7.196, 1.989, 18.347], [3.524, 2.023, 21.92], [7.313, 2.494, 14.697], [10.182, 3.766, 22.409], [8.734, 5.363, 19.782], [4.653, 0.486, 20.158], [0.157, 5.206, 15.902], [8.256, 2.318, 16.499], [6.047, 9.015, 22.117], [9.668, 10.494, 15.602], [4.769, 2.151, 18.16], [3.523, 9.014, 21.923], [3.56, 3.765, 23.878], [8.769, 5.514, 21.924], [2.268, 5.514, 23.509], [8.566, 1.948, 19.874], [7.118, 0.31, 16.603], [8.573, 9.182, 19.858], [2.268, 9.014, 23.507], [8.184, 9.207, 16.456], [8.811, 0.268, 23.87], [8.809, 7.265, 23.882], [7.517, 9.014, 23.504], [4.923, 7.215, 20.071], [10.185, 0.266, 22.403], [6.37, 3.764, 23.93], [3.519, 5.514, 21.922], [7.519, 2.016, 23.5], [3.559, 7.264, 23.877], [4.935, 0.266, 22.406], [6.372, 0.267, 23.93], [1.119, 3.764, 23.936], [0.782, 3.418, 18.506], [7.517, 5.514, 23.507], [7.182, 6.054, 18.754], [3.48, 2.162, 19.774], [1.122, 0.266, 23.93], [1.119, 7.267, 23.94], [6.369, 7.266, 23.932], [5.075, 6.879, 15.931], [4.77, 3.716, 20.255], [10.105, 5.316, 18.198], [4.931, 3.765, 22.405], [8.771, 9.012, 21.922], [1.949, 1.696, 18.445], [9.635, 7.288, 20.15], [0.797, 2.017, 22.117], [4.932, 7.263, 22.406], [9.855, 0.218, 20.247], [6.085, 3.796, 18.598], [7.074, 8.756, 18.309], [7.484, 3.768, 20.068], [3.096, 0.354, 13.676], [2.947, 2.787, 10.206], [0.015, 7.265, 16.228], [6.328, 9.352, 13.041], [0.506, 7.399, 18.322], [2.123, 3.764, 19.883], [0.654, 0.212, 17.655], [10.007, 3.231, 16.045], [2.814, 7.191, 17.731], [7.321, 7.93, 15.267], [7.297, 0.223, 20.009], [3.643, 5.153, 16.035], [9.228, 5.191, 14.472], [9.597, 9.13, 18.051], [7.091, 5.442, 15.297], [9.622, 3.564, 13.114], [3.357, 5.579, 19.743], [1.654, 7.969, 14.793], [10.356, 7.145, 11.821]]}, "structure_after_r2SCAN": {"cell_angstrom": [10.5, 10.5, 29.0], "elements": "Si Si O O Si O O Si O Si Si Si O O O O Si Si O O O O Si O O O O O Si O Si O O O O O Si O Si O Si O O O O O O O O O Si O Si Si Si Si O Si O O O O O Si Si O O O O O O Si O Hf O Hf O O O O O O O O O Hf O Hf Hf O O O O O O Hf Hf O Hf Hf O O O O O O Hf Hf O Hf Hf Hf O O Hf O Hf O O Hf O Hf O O Hf Hf O Hf O O O O O O Hf O O O O Hf O Hf O O Tb O O O Tb O Tb O O O O Tb O O Ca Tb Ca Tb O", "tags": "0110000100011010001011010101101001010110101110000001011100011110110101012221211111212112122112121111211222211121222122222222121122211122112211111111111111111111111", "positions_angstrom": [[4.136, 7.156, 6.26], [7.562, 9.702, 11.972], [8.865, 10.324, 12.745], [8.192, 3.64, 8.578], [0.783, 10.255, 5.912], [3.46, 0.611, 8.944], [5.888, 6.121, 8.478], [4.122, 6.213, 11.538], [10.328, 5.417, 7.856], [1.398, 2.364, 6.405], [1.23, 7.497, 5.831], [2.893, 8.7, 17.061], [8.047, 8.245, 11.293], [1.045, 3.868, 5.981], [4.39, 4.744, 10.941], [9.166, 0.664, 8.777], [3.33, 0.616, 7.336], [4.938, 7.411, 8.875], [4.476, 9.002, 17.271], [4.761, 0.127, 6.797], [7.8, 3.083, 11.247], [9.66, 1.763, 17.716], [5.347, 4.935, 7.456], [3.167, 0.396, 11.576], [4.253, 4.158, 8.365], [3.571, 8.613, 13.941], [7.31, 9.97, 7.013], [1.254, 6.21, 9.792], [9.088, 7.085, 10.828], [4.71, 5.647, 6.14], [8.666, 3.894, 10.072], [0.608, 2.029, 7.786], [0.932, 1.259, 5.276], [1.042, 0.859, 10.073], [3.703, 7.352, 7.818], [5.124, 6.45, 12.792], [5.804, 9.42, 7.081], [5.63, 2.561, 9.884], [10.194, -0.069, 13.684], [8.168, 1.87, 6.631], [10.435, 1.618, 9.198], [9.794, 10.191, 6.508], [1.843, 8.89, 18.299], [7.079, 0.479, 11.016], [2.552, 6.42, 12.043], [0.265, 6.257, 5.387], [1.03, 7.616, 7.46], [5.348, 8.243, 6.013], [2.071, 10.156, 6.93], [5.714, 8.797, 8.585], [7.937, 3.423, 7.004], [10.002, 2.928, 10.112], [8.584, 0.428, 7.255], [2.657, 1.109, 10.267], [4.295, 3.531, 9.863], [1.103, 5.904, 11.395], [6.418, 3.913, 6.828], [10.377, 4.962, 6.294], [2.784, 7.264, 5.403], [4.438, 7.324, 10.397], [0.698, 4.465, 11.905], [8.657, 5.46, 10.575], [5.53, 2.257, 12.382], [0.256, 6.779, 8.625], [6.502, 2.003, 11.142], [4.665, 4.972, 17.554], [2.973, 2.084, 6.707], [9.551, 7.567, 9.334], [0.846, 8.879, 5.06], [11.015, 1.329, 13.479], [8.918, 4.305, 6.05], [5.519, 2.325, 14.016], [3.484, -0.03, 23.43], [10.104, 6.968, 21.966], [5.97, 1.719, 21.666], [5.529, 6.947, 17.804], [5.967, 5.218, 21.674], [1.7, 4.398, 16.912], [4.532, 1.185, 14.554], [5.039, 3.802, 14.52], [9.886, 3.384, 19.812], [0.791, 9.304, 13.373], [0.718, 8.717, 21.674], [2.102, 9.545, 15.898], [0.716, 5.219, 21.68], [5.406, 7.957, 14.04], [1.582, 5.352, 14.49], [2.191, 1.719, 23.058], [5.804, 0.053, 18.057], [8.732, 3.467, 23.435], [8.693, 1.724, 21.471], [7.283, 3.771, 16.497], [7.113, 1.716, 17.897], [3.446, 1.726, 21.474], [7.159, 2.209, 14.314], [10.103, 3.468, 21.963], [8.636, 5.094, 19.353], [4.601, 0.182, 19.696], [-0.064, 4.956, 15.512], [8.155, 2.038, 16.056], [5.968, 8.718, 21.671], [9.656, 10.273, 15.268], [4.697, 1.868, 17.713], [3.444, 8.716, 21.478], [3.482, 3.468, 23.433], [8.69, 5.217, 21.478], [2.19, 5.217, 23.063], [8.488, 1.68, 19.419], [7.118, 0.006, 16.187], [8.523, 8.887, 19.426], [2.189, 8.717, 23.062], [8.211, 8.906, 16.071], [8.732, -0.029, 23.425], [8.731, 6.968, 23.436], [7.438, 8.717, 23.059], [4.781, 6.955, 19.581], [10.106, -0.031, 21.958], [6.291, 3.467, 23.484], [3.441, 5.217, 21.476], [7.44, 1.719, 23.055], [3.481, 6.967, 23.431], [4.856, -0.031, 21.96], [6.293, -0.03, 23.484], [1.041, 3.467, 23.49], [0.746, 3.2, 18.202], [7.438, 5.217, 23.061], [7.093, 5.786, 18.351], [3.437, 1.851, 19.339], [1.043, -0.031, 23.484], [1.041, 6.97, 23.494], [6.29, 6.969, 23.487], [5.116, 6.653, 15.647], [4.71, 3.414, 19.809], [9.914, 5.002, 17.738], [4.853, 3.468, 21.959], [8.692, 8.714, 21.476], [1.887, 1.491, 18.02], [9.606, 6.988, 19.716], [0.718, 1.72, 21.671], [4.853, 6.966, 21.96], [9.82, -0.057, 19.756], [5.999, 3.52, 18.12], [7.025, 8.475, 17.89], [7.411, 3.479, 19.587], [2.822, 0.196, 13.641], [2.952, 2.725, 10.23], [-0.145, 7.023, 15.804], [6.345, 9.322, 12.923], [0.508, 7.08, 17.847], [2.057, 3.446, 19.596], [0.548, -0.023, 17.309], [9.874, 2.937, 15.398], [2.667, 7.111, 16.766], [7.354, 7.658, 14.896], [7.263, -0.054, 19.543], [3.523, 4.984, 15.639], [9.114, 4.937, 14.043], [9.576, 8.797, 17.663], [6.946, 5.167, 14.707], [9.812, 3.17, 12.935], [3.317, 5.228, 19.342], [1.592, 7.58, 14.323], [10.39, 6.978, 11.821]]}, "notes_on_the_results": {"known_limit": "Where our DFT code holds a lanthanide's 4f shell in the core, it uses pslibrary's PAW files with an added f projector. That projector was set by agreement with VASP, so a repeat in VASP isn't wholly independent. "}, "run_times": ["melt and quench of 2 cells with the learned potential PET-MAD, 64 runs (163 atoms): 2,043 to 5,479 s each on 4 vCPUs (AMD EPYC, Intel Xeon).", "r²SCAN relaxation in our DFT code, 127 runs (163 atoms): 131 to 1,026 s each on 16 vCPUs (AMD EPYC, Intel Xeon).", "HSE06 single point in our DFT code, 4 runs (163 atoms): 568 to 912 s each on 16 vCPUs (AMD EPYC, Intel Xeon)."]}